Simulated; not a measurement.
{"material": "amorphous Sb₂₇Ge₂₁As₁₄S₃₈", "nominal_atomic_percent": {"As": 14.0, "Ge": 21.0, "S": 38.0, "Sb": 27.0}, "how_its_cells_were_made": "A learned potential (a NEP) cooled 6 melts of about 100 atoms (starting temperature 1200 K) at 0.7 K/ps, under 0.3 GPa, and another, PET-MAD, annealed them. VASP, in r²SCAN+rVV10 without spin, then relaxed each glass's atoms and volume at 0 K. The melts were cooled under a load, which was chosen to bring six trial glasses near their measured densities. So fast a quench leaves more disorder than a real glass has, and the composition may really crystallise or unmix.", "cells": 6, "density": {"method": "The volume that VASP's r²SCAN+rVV10 gave after the learned potential's quench.", "known_error": "It was about 4% under the measured density in 32 chalcogenide glasses and films.", "g_per_cm3": 4.38}, "thermal_conductivity": {"method": "Calculated by the harmonic theory of Allen and Feldman, in r²SCAN+rVV10 without spin, by our plane-wave PAW DFT code. That relaxed each cell's atoms again at its volume, to 0.003 eV/Å, and found its force constants by perturbation theory, at 300 eV and Γ. They were interpolated to 4×4×4 wavevectors, with the long-ranged forces of the Born charges. Those forces are left out in cells 1, 4 and 6, and the levels there are smeared by 0.05 eV. A mode's diffusivity sums its couplings to the others by the heat flux, and we gave that sum's delta function a Gaussian's standard deviation of 0.47 to 0.51 meV, which is four spacings of the lower half of the modes. The modes have Bose–Einstein statistics, and the structure is frozen at every temperature. Anharmonicity, the long free paths of sound waves, any electrons' heat and a film's interfaces are left out.", "known_error": "It usually reads low, and it failed its check on changes. For about 35 chalcogenide glasses and films at room temperature, it gave a median of about 0.75 of the measured value, and 0.6 to 1.15 for eight in ten. Most bulk selenides read about 0.7, as did Ge₂Sb₂Te₅, the best-measured film, while one laboratory's films and two Te-rich glasses mostly read high. It followed the changes among bulk Ge–Ga–Se glasses, but among like tellurides it did worse than assuming none. Other temperatures are unchecked, and many such glasses soften or crystallise below 600 K.", "numerical_tests": "In tests on about ten chalcogenide cells, another k-point moved the value at 300 K by up to 4%, and the recommended 500 eV by about 1% at most. Leaving out the Born charges' forces lowered it by 2 to 6%. VASP's force constants, with our own sum, gave 7% more in one cell. Twice the atoms moved GeSe₂'s by −1 ± 3%.", "at_300_k_w_per_m_k": 0.176, "its_standard_error_over_the_cells": 0.004, "by_cell_at_300_k_w_per_m_k": {"1": 0.184, "2": 0.172, "3": 0.167, "4": 0.173, "5": 0.192, "6": 0.167}, "thermal_diffusivity_at_300_k_mm2_per_s": 0.123, "by_temperature_w_per_m_k": {"100 K": 0.153, "150 K": 0.166, "200 K": 0.171, "250 K": 0.174, "300 K": 0.176, "400 K": 0.177, "500 K": 0.178, "600 K": 0.179}, "notes_on_the_results": {"cautions": ["Cell 4: Its response to a field was very uneven, or off by over 10% by the program's estimate, so it was run again without the field.", "Cell 6: Its response to a field was very uneven, or off by over 10% by the program's estimate, so it was run again without the field."]}}, "minimum_thermal_conductivity": {"method": "Cahill and Pohl's formula, for comparison, with the speeds of sound from Voigt's averages of VASP's r²SCAN+rVV10 elastic constants. For those a learned potential proposed how the ions follow a strain.", "known_error": "It reads high. For about 35 chalcogenides, the value at 300 K was a median 1.3 times the measured one, and 1.1 to 2.1 for eight in ten. Such cells' Young's moduli average about 14% under the measured ones, so the speeds are probably a little low.", "longitudinal_and_transverse_speeds_km_per_s": [2.85, 1.62], "at_300_k_w_per_m_k": 0.37, "at_high_temperature_w_per_m_k": 0.38}, "thermodynamics": {"method": "Our harmonic sums over the same r²SCAN+rVV10 modes of our DFT code, at constant volume.", "known_error": "They weren't checked against measurements. They leave out anharmonicity, expansion, the glass transition and the configurational entropy.", "heat_capacity_j_per_g_k": {"100 K": 0.221, "150 K": 0.273, "200 K": 0.301, "250 K": 0.317, "300 K": 0.327, "400 K": 0.338, "500 K": 0.343, "600 K": 0.346}, "vibrational_entropy_at_300_k_j_per_k_and_mole_of_atoms": 36.5, "zero_point_energy_mev_per_atom": 32.1}, "vibrations": {"method": "Our sums over the same harmonic r²SCAN+rVV10 modes and Allen–Feldman diffusivities of our DFT code, with the cells pooled. A participation ratio is 1 where all atoms share a mode's energy equally.", "known_error": "They weren't checked against measurements. In four cells of various glasses, VASP's wavenumbers agreed within about 5 cm⁻¹ (root mean square). So small a cell describes the lowest band poorly, and overstates a localised mode's participation ratio.", "columns": ["per cent of the modes", "their mean diffusivity in mm²/s", "per cent of the conductivity at 300 K", "their mean participation ratio at Γ", "per cent of the infrared intensity at Γ, by the Born charges of cells 2, 3 and 5"], "by_wavenumber_per_cm": {"0 to 50": [10.7, 0.377, 35.4, 0.36, 1.2], "50 to 100": [21.4, 0.199, 37.0, 0.42, 3.9], "100 to 150": [18.3, 0.102, 15.9, 0.33, 10.2], "150 to 200": [14.6, 0.045, 5.5, 0.18, 9.8], "200 to 250": [9.3, 0.02, 1.5, 0.09, 12.6], "250 to 300": [8.1, 0.028, 1.7, 0.08, 19.1], "300 to 350": [8.9, 0.029, 1.9, 0.08, 22.6], "350 to 400": [7.6, 0.022, 1.1, 0.08, 18.9], "400 to 450": [1.1, 0.004, 0.0, 0.04, 1.8]}}, "dielectric_response": {"method": "Perturbation theory in r²SCAN+rVV10 by our DFT code, on one shifted k-point, with the ions' part from the harmonic modes at Γ. One soft mode can dominate that part in a cell, so these are medians over cells 2, 3 and 5.", "known_error": "These weren't checked against measurements, and defect levels in a quenched cell's gap can inflate them. In 99 chalcogenide cells the electronic constant was a median 6% above that of a method in VASP, and the static one 9%. In cells 2, 3 and 5, the program warned that the k-points may be too few for this response.", "electronic_dielectric_constant": 11.6, "static_dielectric_constant": 19.2, "mean_born_charges_e": {"As": -0.63, "Ge": 2.28, "S": -2.14, "Sb": 1.53}}, "run_times": ["r²SCAN+rVV10 relaxation, perturbation theory and Allen–Feldman sums in our DFT code, 3 runs (97 to 103 atoms): 673 to 742 s each on 16 vCPUs (AMD EPYC).", "r²SCAN+rVV10 relaxation, perturbation theory with a field and Allen–Feldman sums in our DFT code, 5 runs (97 to 103 atoms): 622 to 951 s each on 16 vCPUs (AMD EPYC)."]}